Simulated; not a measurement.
{"formula": "KHfS2F", "space_group": "P2_1/m", "property": "point defect", "of": {"defect": "K vacancy"}, "method": {"name": "HSE06 supercell at one k-point, with the atoms held where r²SCAN left them after a search in PBEsol, and corrected for its size", "program": "VASP 6.6.1, with our DFT code for the band gap and the permittivities, and pydefect 0.10.1 for the correction", "known_error": "This sort of defect wasn't checked systematically, but donors' levels deeper than 0.1 eV were 0.3 eV from measured ones on average, and anion vacancies' 0.5 eV; it binds localised holes less deeply than our study in r²SCAN, by up to 2 eV in the widest gaps."}, "notes": ["Charges from +1 to −1 were calculated, in a supercell of 50 atoms whose images lie 10.3 Å apart. There, at one mean-value k-point, away from Γ, VASP relaxed six defect structures with PBEsol, and then, with r²SCAN, the best at each charge that the defect held. A relaxation stops, often at its first step in the second functional, once it is predicted to gain under 4 meV more in the first or 8 meV in the second, and that gain is counted. One that runs out of steps may have up to 50 meV left. The size correction (after Kumagai and Oba) uses a static permittivity of 6 to 27 by axis.", "The remaining notes are on the crystal's structure and ground state.", "The gap in r²SCAN is typically 20 to 30% too narrow, by our tests."], "caution": "Some of these results are doubtful; see the notes after them.", "values": {"host_band_gap_eV": 2.75, "stable_charges": [0, -1], "further_charges_may_be_stable": true, "transition_levels": [{"charges": "0/-1", "above_valence_band_eV": null, "below_conduction_band_eV": null}]}, "structure": {"cell": {"a": 7.565, "b": 3.702, "c": 8.61, "beta": 107.87}, "sites": [["K", "2e", 0.203, 0.25, 0.3039], ["Hf", "2e", 0.3259, 0.25, 0.8231], ["S", "2e", 0.657, 0.25, 0.3662], ["S", "2e", 0.6822, 0.25, 0.9657], ["F", "2e", 0.0506, 0.25, 0.7591]], "relaxed_in": "r²SCAN", "starting_structure": "a guess, made by putting other elements into another crystal's structure, and relaxing or resizing it with learned potentials"}, "ground_state": {"method": "r²SCAN", "program": "our DFT code", "energy_above_hull_meV_per_atom": 0, "magnetic_order": "none"}, "notes_on_the_results": {"notes": ["VASP then ran HSE06 on two of the defect's structures and on the perfect cell, with the atoms held. Those are the states that were stable in r²SCAN or might become so, and the hybrid hasn't tested any other charge. The valence-band top is the perfect cell's highest level, moved by r²SCAN's step from its k-point to the true top, and the gap of 2.7 eV is HSE06's by our DFT code. These values leave out spin–orbit coupling, which hardly changes the ground state's gap.", "As the Fermi level rises through the gap, the defect's charge goes from 0 to −1. (0/−1) isn't settled: at a charge of 0, the study in r²SCAN, with self-interaction taken out, traps its hole, and the hybrid binds it less than that study does, and by under 0.6 eV if at all, on a structure from that study. It isn't known whether the defect can turn positive.", "Counting from the valence-band top, the study from r²SCAN's energies, in the same gap, has (0/−1) at 0.70 eV. That study's energy at a charge of 0 isn't plain r²SCAN's, whose self-interaction tends to spread a carrier. The trapped hole's energy is taken from its orbital, as calculated in the same structure without that carrier.", "At a charge of −1, its 2 nearest F (at first 2.60 Å away) move about 0.05 Å outwards.", "With self-interaction taken out, the study in r²SCAN traps a hole 0.70 eV from the valence-band top, at a charge of 0. Methods can differ by half an eV or more on such a carrier, even on one structure.", "These further numbers aren't settled. A state at a charge of 0 isn't counted, since a carrier is bound less than in r²SCAN with its self-interaction taken out. If it is counted, then by HSE06's own states, at 0 and −1, (0/−1) lies 0.23 eV above the valence-band top.", "No starting structure put a second hole into the first one's distortion, so a state with two may lie lower than any here, which would deepen its level or add one.", "The study in r²SCAN has these doubts, which the hybrid hasn't tested. With the Fermi level at the valence-band top, Hf on K's site and a distant vacancy of Hf together cost 1.3 eV less, so there this vacancy may turn into such a pair.", "HSE06 often makes so wide a gap too narrow, by a few tenths of an eV or, in the widest, by over 2 eV, so levels may lie further from one edge or both than is given, and one just inside the true gap may be missed."]}, "run_times": {"this_property": ["Our DFT code, r²SCAN single point (10 atoms, 36 k-points): 15 s on 4 vCPUs (Intel Xeon).", "Our DFT code, HSE06 single point with band energies (10 atoms, 48 k-points, bands at 2 k-points): 1.9 min on 16 vCPUs (Intel Xeon).", "Our DFT code, r²SCAN single point with band energies (10 atoms, 80 k-points, bands at 4 k-points): 20 s on 4 vCPUs (Intel Xeon).", "Our DFT code, r²SCAN DFPT Γ-point phonons, permittivity and Born charges with their ground state (10 atoms, 72 k-points, further k-points of its own for the field's response): 42 s on 16 vCPUs (AMD EPYC).", "pydefect, finite-size charge corrections, 12 runs: 2 to 3 s each on 4 vCPUs (Intel Xeon), summing to 26 s.", "Its runs, timed or not, include those on the perfect crystal, and the semilocal search for the defect's structures."]}}